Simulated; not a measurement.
{"property": "core-level binding energies and their shifts (XPS)", "surface": "bare Co(0001)", "species": "MgCp2 (bis(cyclopentadienyl)magnesium), after a reaction on the surface. It is split into C5H5Mg (bonded to the surface's Co) and C5H5 (bonded to the surface's Co). Within the adsorbate 5 Mg–C bonds opened.", "structure_from": "r²SCAN+rVV10 in our DFT code relaxed it, after a search with a learned potential. That search was for the whole adsorbate and met this product on the way, so other products may lie lower, and the barrier to it wasn't calculated. In that functional it lies at -2.63 eV from the clean slab and the free adsorbate.", "series": ["Core levels of the products of the adsorption of the compounds MCp2 on bare Co(0001), changing the central atom M", "Core levels of the products of the adsorption of MgCp2 on the close-packed faces of bare metals, changing the metal", "Core levels of the products of the adsorption of MgCp2 on the metals, nitrides and oxides that meet in selective deposition, changing the surface"], "slab": "The slab was cut from the bulk crystal, with 4 atomic layers. The lowest 2 are held at the bulk's places. Here its cell has 64 Co, Mg, 10 C and 10 H in all, on 0.84 nm², which makes 1.19 of the added species per nm².", "definition": "A binding energy is the energy that takes one electron out of that atom's core shell, with the other electrons relaxed and the nuclei held, as in the main line of an X-ray photoelectron spectrum (XPS). It counts from the Fermi level. For a shift from a gas, the clean face's work function is added. A shift is this line less the other, so that a positive one is a higher binding energy. Its initial-state part is the change in the depth of the shell's Kohn–Sham level without a hole, and its final-state part is the rest, which is negative where the hole is better screened. Satellites, multiplets and vibrations are left out.", "method": "Plane-wave PAW DFT in VASP 6.6.1, in r²SCAN, RPBE and PBEsol, all on that one structure, with a cutoff of 450 eV, real-space projectors, Gaussian smearing of 0.15 eV, a shifted 3×3 mesh, and the Coulomb kernel cut off across the vacuum. The PAW files are Co, Mg_GW, C and H. Each energy is the difference of two self-consistent total energies, with and without the hole (ΔSCF). The hole is spherical and has no spin, and the rest of the core is frozen. The runs are spin-polarised, with a free moment. The electron goes to the Fermi level. Our own classical correction, for a charge and its mirror image with the calculated dipole, takes out the repulsion of the hole's periodic images. Charges are Bader's, from critic2, and count the hole's own. They're only a rough guide to a shift, since a hole makes its atom's basin swell, and the border between two atoms of one element moves easily. So a species' gain of Bader electrons overstates what the hole draws from the slab, most of all where its atom is bonded to the surface. A bond here is a distance within about 0.4 Å of the sum of two covalent radii.", "scale": "The calculation gives only differences, so each functional is made to match one measured line of each element, which no shift depends on: Mg 2p3/2 at 49.5 eV from the Fermi level in magnesium (as given by the X-Ray Data Booklet); C 1s at 290.84 eV in CH4 gas (as given by Wang and Chong, 2025); Co 2p3/2 at 778.06 eV from the Fermi level in CoTe₂ (as given by Shelke et al., 2025).", "known_errors": "Our lab check was on faces of metals, clean and with atoms or small molecules. r²SCAN missed 19 measured shifts of the substrate's own top atoms by 0.07 eV on average, or 20% of their mean size (RPBE by 0.06 eV and PBEsol by 0.06 eV), and by 0.1 at most, and had the right sign in 15 of the 15 of 0.2 eV or more. It missed 34 binding energies by 0.20 eV on average, or 0.05% (RPBE by 0.26 eV and PBEsol by 0.27 eV), and by 0.7 at most. In a change of those from one species or surface to another it missed by 0.29 eV, or 23% of the changes' mean size. That met our own marks. It had no case like this one, with such a species on this sort of substrate, so these values' errors may be larger. The scale of Mg and Co is set in a metallic crystal, and carries over to other materials less well. On such scales r²SCAN's binding energies of gases were off from measurements by -0.1 to +0.1 eV for Sn, -1.2 to -0.3 eV for Ti, -1.1 to -0.3 eV for Cr, +0.3 to +0.4 eV for Fe and +0.2 to +0.9 eV for Co (at most 0.3%), and no other element was tested. A distance between such a line and another element's has that error too, and shifts between like compounds should be surer. On the molecules by which we chose the PAW files, r²SCAN's shifts differed on average from those of all-electron PySCF, whose whole core relaxes, by 0.29 eV for Mg (12%; 4 molecules; 0.07 eV in the final-state part alone), 0.05 eV for C (1%; 10 molecules; 0.03 eV in the final-state part alone) and 0.04 eV for Co (5%; 2 molecules; 0.17 eV in the final-state part alone). In tests on Al, Cu or Ru, a line moved by 0.02 eV on average and 0.07 at most with the holes twice as far apart, at the same coverage (6 holes, in PBEsol); by 0.01 eV on average and 0.02 at most with a finer k-mesh (6 holes, in PBEsol); by 0.04 eV on average and 0.14 at most with a cutoff of 600 eV and exact projectors (6 holes, in r²SCAN). At the top of a tall species the holes' distance moved one by 0.11 eV. No thicker slab of a metal was tested. No shift of a surface species from a free molecule was checked against measurements, and such a one also has the error of the face's vacuum level. The lines are for this coverage, and include the field of the species in the other cells. In three PBEsol tests outside metals, a quarter of the coverage moved a line by 0.14 to 0.37 eV, or 14 to 27% of the species' change to the vacuum level. A line also depends on its structure: bonds 0.02 Å shorter moved one molecule's Hf 4f by 0.22 eV.", "substrate": {"about": "Its own lines are of a hole in a supercell of 36 atoms of the bulk crystal, at the slab's calculated lattice. The scales' crystals have lattices of their own, so even a pure metal's line can differ a little from the one that sets its scale.", "binding_energy_eV": {"Co 2p3/2": {"r²SCAN": 778.42, "RPBE": 778.29, "PBEsol": 778.35}}, "clean_face's_work_function_eV": {"r²SCAN": 5.01, "RPBE": 4.78, "PBEsol": 5.1}, "work_function_with_the_species_in_r²SCAN_eV": 4.24}, "lines": [{"line": "Mg 2p3/2", "atom": "Mg1", "which_is": "Mg in C5H5Mg, bonded to 5 C, and to 3 Co of the surface", "atoms_like_it_with_itself": 1, "bond_lengths_ang": {"C": [2.34, 2.34, 2.34, 2.34, 2.34], "surface Co": [2.63, 2.65, 2.89]}, "height_over_the_clean_face's_outermost_heavy_atom_ang": 2.3, "binding_energy_eV": {"r²SCAN": 49.93, "RPBE": 49.86, "PBEsol": 49.77}, "shifts": [{"from": "free MgCp2's Mg bonded to 10 C", "eV": {"r²SCAN": -1.72, "RPBE": -1.88, "PBEsol": -1.63}, "initial-state_part_in_r²SCAN_eV": 0.85, "final-state_part_in_r²SCAN_eV": -2.57}], "in_r²SCAN": {"bader_charge_without_and_with_the_hole_e": [1.53, 1.18], "species'_gain_of_bader_electrons_with_the_hole": 1.3, "correction_for_the_hole's_images_already_included_eV": -0.04}}, {"line": "C 1s", "atom": "C2", "which_is": "C in C5H5, bonded to H and 2 C, and to Co of the surface", "atoms_like_it_with_itself": 5, "bond_lengths_ang": {"H": [1.08], "C": [1.45, 1.46], "surface Co": [2.08]}, "height_over_the_clean_face's_outermost_heavy_atom_ang": 2.1, "binding_energy_eV": {"r²SCAN": 283.95, "RPBE": 284.01, "PBEsol": 284.09}, "shifts": [{"from": "free MgCp2's C bonded to H, 2 C and Mg", "eV": {"r²SCAN": -1.0, "RPBE": -1.1, "PBEsol": -0.88}, "initial-state_part_in_r²SCAN_eV": 1.9, "final-state_part_in_r²SCAN_eV": -2.9}], "in_r²SCAN": {"bader_charge_without_and_with_the_hole_e": [-0.15, -1.21], "species'_gain_of_bader_electrons_with_the_hole": 0.82, "range_of_the_like_atoms'_initial-state_shifts_from_this_one_eV": [-0.04, 0.35], "correction_for_the_hole's_images_already_included_eV": -0.01}}, {"line": "C 1s", "atom": "C3", "which_is": "C in C5H5Mg, bonded to H, 2 C and Mg", "atoms_like_it_with_itself": 5, "bond_lengths_ang": {"H": [1.08], "C": [1.42, 1.42], "Mg": [2.34]}, "height_over_the_clean_face's_outermost_heavy_atom_ang": 4.3, "doubt": "With a hole in every cell the work function is under 2 eV, so the species probably draws too many electrons. In one such test, putting the holes twice as far apart cut those by 30%, and the line by 0.11 eV. The hole draws much of an electron from the slab, although it lies over 4 Å above the surface. That state may be weak in a spectrum, whose main line would then lie higher.", "binding_energy_eV": {"r²SCAN": 284.57, "RPBE": 284.54, "PBEsol": 284.57}, "shifts": [{"from": "free MgCp2's C bonded to H, 2 C and Mg", "eV": {"r²SCAN": -0.38, "RPBE": -0.57, "PBEsol": -0.41}, "initial-state_part_in_r²SCAN_eV": 1.12, "final-state_part_in_r²SCAN_eV": -1.5}], "in_r²SCAN": {"bader_charge_without_and_with_the_hole_e": [-0.15, -1.29], "species'_gain_of_bader_electrons_with_the_hole": 0.64, "correction_for_the_hole's_images_already_included_eV": -0.2}}, {"line": "Co 2p3/2", "atom": "Co4", "which_is": "surface Co bonded to 9 Co, and to 2 C of the species", "atoms_like_it_with_itself": 2, "bond_lengths_ang": {"Co": "2.44 to 2.54", "species C": [2.08, 2.29]}, "height_over_the_clean_face's_outermost_heavy_atom_ang": 0.1, "doubt": "The atom has a moment, so its measured line is split by the hole's spin, and this is only about the mean of those parts.", "binding_energy_eV": {"r²SCAN": 778.28, "RPBE": 778.15, "PBEsol": 778.2}, "shifts": [{"from": "the substrate's own line", "eV": {"r²SCAN": -0.13, "RPBE": -0.14, "PBEsol": -0.15}, "initial-state_part_in_r²SCAN_eV": -0.2, "final-state_part_in_r²SCAN_eV": 0.07}], "in_r²SCAN": {"bader_charge_without_and_with_the_hole_e": [0.1, -0.01], "moment_without_and_with_the_hole_muB": [1.65, 0.4], "correction_for_the_hole's_images_already_included_eV": 0.0}}, {"line": "Co 2p3/2", "atom": "Co5", "which_is": "surface Co bonded to 9 Co, and to C of the species", "atoms_like_it_with_itself": 1, "bond_lengths_ang": {"Co": "2.43 to 2.53", "species C": [2.01]}, "height_over_the_clean_face's_outermost_heavy_atom_ang": 0.1, "doubt": "The atom has a moment, so its measured line is split by the hole's spin, and this is only about the mean of those parts.", "binding_energy_eV": {"r²SCAN": 778.38, "RPBE": 778.18, "PBEsol": 778.22}, "shifts": [{"from": "the substrate's own line", "eV": {"r²SCAN": -0.04, "RPBE": -0.11, "PBEsol": -0.13}, "initial-state_part_in_r²SCAN_eV": -0.05, "final-state_part_in_r²SCAN_eV": 0.01}], "in_r²SCAN": {"bader_charge_without_and_with_the_hole_e": [0.14, 0.01], "moment_without_and_with_the_hole_muB": [1.69, 0.38], "correction_for_the_hole's_images_already_included_eV": 0.0}}, {"line": "Co 2p3/2", "atom": "Co6", "which_is": "surface Co bonded to 9 Co, and to Mg of the species", "atoms_like_it_with_itself": 3, "bond_lengths_ang": {"Co": "2.38 to 2.47", "species Mg": [2.65]}, "height_over_the_clean_face's_outermost_heavy_atom_ang": 0.0, "doubt": "The atom has a moment, so its measured line is split by the hole's spin, and this is only about the mean of those parts.", "binding_energy_eV": {"r²SCAN": 778.37, "RPBE": 778.18, "PBEsol": 778.22}, "shifts": [{"from": "the substrate's own line", "eV": {"r²SCAN": -0.05, "RPBE": -0.11, "PBEsol": -0.13}, "initial-state_part_in_r²SCAN_eV": -0.09, "final-state_part_in_r²SCAN_eV": 0.04}], "in_r²SCAN": {"bader_charge_without_and_with_the_hole_e": [-0.32, -0.37], "moment_without_and_with_the_hole_muB": [1.77, 0.46], "correction_for_the_hole's_images_already_included_eV": 0.0}}], "agreement_of_the_functionals": {"shifts_whose_sign_they_agree_on": 4, "shifts_whose_sign_they_disagree_on": 0, "other_shifts_within_0.1_eV_of_zero_in_one_or_more": 2, "their_mean_span": "0.14 eV, or 25% of the shifts' mean size"}, "clean_face's_top_atoms'_binding_energies_in_r²SCAN_eV": ["Co bonded to 9 Co, 0.0 Å deep: 778.28", "Co bonded to 12 Co, 1.9 Å deep: 778.47"], "structure": {"about": "In Å, with z along the outward normal. The atoms with lines are numbered, and the rest of the species and the slab's nearest atoms follow.", "cell_ang": [[9.853, 0.0, 0.0], [-4.927, 8.533, 0.0], [0.0, 0.0, 21.0]], "atoms": ["Mg1 0.00 0.00 0.00", "C2 -4.21 4.09 -0.16", "C3 -0.98 0.70 2.01", "Co4 -3.68 3.96 -2.16", "Co5 -4.95 1.78 -2.18", "Co6 -1.26 -0.32 -2.31", "C 1.26 0.22 1.96", "C 0.55 -1.01 2.03", "C -0.84 -0.71 2.06", "C 0.31 1.27 1.94", "H 2.33 0.32 1.94", "H 0.99 -1.99 2.09", "H -1.64 -1.43 2.14", "H -1.92 1.24 2.04", "H 0.54 2.33 1.90", "C -4.93 1.85 -0.17", "C -3.77 2.71 -0.24", "C -5.67 4.08 -0.15", "C -6.10 2.70 -0.23", "H -4.92 0.86 0.26", "H -2.78 2.39 0.06", "H -3.62 4.88 0.28", "H -6.27 4.87 0.29", "H -7.09 2.37 0.08", "Co -6.22 3.96 -2.16", "Co -1.25 -1.74 -4.21", "Co -2.50 0.40 -4.21", "Co -0.03 0.40 -4.22", "Co -2.46 1.81 -2.23", "Co -7.44 1.81 -2.24", "Co -4.95 0.41 -4.19", "Co -4.95 4.65 -4.13", "Co -0.02 -2.41 -2.23", "Co -2.49 6.09 -2.29", "Co -6.18 2.53 -4.16", "Co -3.73 2.53 -4.16", "Co -2.51 4.66 -4.20", "Co -2.48 -2.44 -2.29", "Co -3.71 -0.33 -2.29", "Co -0.02 1.80 -2.26", "Co -1.23 3.96 -2.30", "Co -6.19 -0.33 -2.29", "Co 1.21 -0.32 -2.31", "Co 1.19 3.96 -2.30", "Co -1.27 2.53 -4.19", "Co -3.72 -1.74 -4.21", "Co 1.20 -1.74 -4.21", "Co 2.44 0.40 -4.21"]}, "run_times": ["the ground state of a slab in VASP, in PBEsol and then RPBE and then r²SCAN (85 atoms): 5,617 s on 16 vCPUs (AMD EPYC).", "a core hole of a slab in VASP, in PBEsol and then RPBE and then r²SCAN, 6 runs (85 atoms): 4,541 to 7,355 s each on 16 vCPUs (AMD EPYC, Intel Xeon)."]}